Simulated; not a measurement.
{"formula": "CdBeSe2", "space_group": "Pmc2_1", "property": "Raman spectrum", "method": {"name": "harmonic modes at Γ, from force constants, Born charges and Raman tensors by perturbation theory in r²SCAN, with Placzek's formula for a powder's areas at 532 nm and 300 K, off resonance", "program": "The DFT code, with our own scripts for the modes, their symmetries and their areas", "known_error": "In our tests on 40 insulators, half of 110 measured Raman lines were met within 1.4%, and nine in ten within 7%; the line of largest area was the one that is measured strongest in 8 of 10 crystals (whose spectra we took from memory), and no efficiency was set against a measured one."}, "notes": ["Strongest means of largest area. Widths aren't calculated, and a narrow line may stand taller.", "Only a few kinds of bond are examined in naming a mode's motion, so it may also stretch others.", "Stability away from Γ wasn't calculated.", "The remaining notes are on the crystal's structure and ground state.", "The gap in r²SCAN is typically 20 to 30% too narrow, by our tests."], "caution": "Some of these results are doubtful; see the notes after them.", "values": {"lines_allowed_by_symmetry": 21, "strongest_line_cm-1": 182, "strongest_line_percent_of_area": 28, "strongest_line_efficiency_1e-9_per_cm_per_sr": 430, "total_efficiency_1e-9_per_cm_per_sr": 1500, "lines": [{"frequency_cm-1": 44, "symmetry": "A2", "area_percent_of_strongest": null, "kinetic_energy_and_motion": "Cd 70%, Se 30%"}, {"frequency_cm-1": 53, "symmetry": "A1", "area_percent_of_strongest": 17, "kinetic_energy_and_motion": "Cd 58%, Se 40%"}, {"frequency_cm-1": 76, "symmetry": "B2", "area_percent_of_strongest": 6, "kinetic_energy_and_motion": "Cd 65%, Se 34%"}, {"frequency_cm-1": 78, "symmetry": "B1", "area_percent_of_strongest": 24, "kinetic_energy_and_motion": "Se 60%, Cd 34%"}, {"frequency_cm-1": 81, "symmetry": "A2", "area_percent_of_strongest": 53, "kinetic_energy_and_motion": "Se 93%"}, {"frequency_cm-1": 112, "symmetry": "A1", "area_percent_of_strongest": 43, "kinetic_energy_and_motion": "Se 59%, Cd 35%"}, {"frequency_cm-1": 143, "symmetry": "B2", "area_percent_of_strongest": 4, "kinetic_energy_and_motion": "Se 55%, Cd 43%"}, {"frequency_cm-1": 172, "symmetry": "A2", "area_percent_of_strongest": 1, "kinetic_energy_and_motion": "Se 70%, Cd 30%"}, {"frequency_cm-1": 175, "symmetry": "B1", "area_percent_of_strongest": 6, "kinetic_energy_and_motion": "Se 74%, Cd 26%"}, {"frequency_cm-1": 179, "symmetry": "A1", "area_percent_of_strongest": 19, "kinetic_energy_and_motion": "Se 63%, Cd 36%"}, {"frequency_cm-1": 182, "symmetry": "A1", "area_percent_of_strongest": 100, "kinetic_energy_and_motion": "Se 83%, Cd 17%"}, {"frequency_cm-1": 187, "symmetry": "B2", "area_percent_of_strongest": 4, "kinetic_energy_and_motion": "Se 84%, Cd 16%"}, {"frequency_cm-1": 193, "symmetry": "B2", "area_percent_of_strongest": 2, "kinetic_energy_and_motion": "Se 73%, Cd 26%"}, {"frequency_cm-1": 202, "symmetry": "A1", "area_percent_of_strongest": 39, "kinetic_energy_and_motion": "Se 86%"}, {"frequency_cm-1": 208, "symmetry": "B2", "area_percent_of_strongest": 7, "kinetic_energy_and_motion": "Se 92%"}, {"frequency_cm-1": 363, "symmetry": "B1", "area_percent_of_strongest": "<1", "kinetic_energy_and_motion": "Be 90%; stretches Be–Se"}, {"frequency_cm-1": 375, "symmetry": "A2", "area_percent_of_strongest": 10, "kinetic_energy_and_motion": "Be 93%; stretches Be–Se"}, {"frequency_cm-1": 447, "symmetry": "A1", "area_percent_of_strongest": 2, "kinetic_energy_and_motion": "Be 91%; stretches Be–Se"}, {"frequency_cm-1": 465, "symmetry": "B2", "area_percent_of_strongest": 2, "kinetic_energy_and_motion": "Be 96%; stretches Be–Se"}, {"frequency_cm-1": 468, "symmetry": "A1", "area_percent_of_strongest": 5, "kinetic_energy_and_motion": "Be 97%; stretches Be–Se"}, {"frequency_cm-1": 514, "symmetry": "B2", "area_percent_of_strongest": 6, "kinetic_energy_and_motion": "Be 96%; stretches Be–Se"}], "optical_modes_by_where_symmetry_allows_them": {"Raman": "4A2", "Raman and infrared": "7A1 + 3B1 + 7B2"}, "mean_electronic_permittivity": 6.08}, "structure": {"cell": {"a": 3.898, "b": 7.02, "c": 6.548}, "sites": [["Cd", "2a", 0, 0.1741, 0], ["Be", "2b", 0.5, 0.3448, 0.4937], ["Se", "2a", 0, 0.1921, 0.4025], ["Se", "2b", 0.5, 0.3738, 0.8363]], "relaxed_in": "r²SCAN", "starting_structure": "a calculated one from the Alexandria database"}, "ground_state": {"method": "r²SCAN", "program": "dft", "energy_above_hull_meV_per_atom": 53, "magnetic_order": "none"}, "notes_on_the_results": {"notes": ["Its lines under 50 cm⁻¹ aren't counted among the strongest, in the shares or in the efficiencies. They lie close to the laser's own line, and their areas go nearly as the inverse square of an unsure frequency. As calculated, and in percent of the strongest line above 50 cm⁻¹, the area is 62 at 44 cm⁻¹.", "In the vibration at 182 cm⁻¹, with the largest move of an atom taken as 0.1 Å, the first-order changes of length include +0.02 to +0.05 Å for Be–Se (2.23 to 2.30 Å long, and changing most at 2.25) and −0.09 to +0.06 Å for Cd–Se (2.63 to 2.65 Å long).", "For the three strongest lines above 50 cm⁻¹, the sites with at least 15% of the kinetic energy are: Se2 (51%), Se1 (32%) and Cd (17%) in the A1 line at 182 cm⁻¹; Se1 (93%) in the A2 line at 81 cm⁻¹; Se2 (57%) and Cd (35%) in the A1 line at 112 cm⁻¹. An element's sites are numbered in the structure's order.", "With a least direct gap of only 2.06 eV in r²SCAN, the Raman strengths are rough, and in our test a gap of 1.2 eV gave ZnO the wrong strongest line. They grow fast as a gap narrows, so any error in the gap shows in them, and a laser of 2.33 eV that is near the real gap, or above it, gives other strengths, by resonance.", "Polar modes are given at their transverse frequencies, with only the Raman area that is scattered within about 15 cm⁻¹ of those. Their longitudinal and oblique waves scatter at other frequencies, up to 537 cm⁻¹, and are left out of the lines, the total and the shares."]}, "run_times": {"this_property": ["r²SCAN DFPT Γ-point phonons, permittivity and Born charges with their ground state (8 atoms, 90 k-points, further k-points of its own for the field's response): 65 s on 16 vCPUs (Intel Xeon).", "r²SCAN DFPT Raman tensors and χ⁽²⁾ with their ground state (8 atoms, 96 k-points, 462-point k-mesh for the density and further k-points of its own for the field's response): 7.7 min on 16 vCPUs (Intel Xeon).", "Together these used 2.3 vCPU-hours."]}}